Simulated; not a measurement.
{"formula": "Ba3YbInS6", "space_group": "R-3c", "property": "Bader charges", "method": {"name": "r²SCAN+rVV10, with Bader's analysis of the density", "program": "our DFT code", "known_error": "In our tests on over 100 crystals, our DFT code's and VASP's mean charges of an element differed by 0.01 e in the median, and by about 0.3 e at most, in perchlorates, where our DFT code's match a calculation with all the electrons."}, "notes": ["A Bader charge is not an oxidation state: in a salt it's usually smaller, and in an alloy it also counts how the atoms share the space.", "Our own script averages the atoms' charges, and gives any maximum of the density on a bond between two like atoms of a non-metal or metalloid to those atoms.", "The values leave out spin–orbit coupling.", "The remaining notes are on the crystal's structure and ground state.", "r²SCAN binds trivalent Yb too weakly, by about 0.6 eV for each Yb atom beyond its usual error, and divalent YbCl₂ by 0.4, in our tests against measurement. It also puts Yb's filled 4f levels too high, which narrows the gap of a compound of divalent Yb or closes it.", "Beside the open 4f shell of trivalent Ce, Eu or Yb, the gap in r²SCAN+rVV10 usually opens at the 4f levels, and was 4 to 8 times too narrow in our tests on five oxides.", "r²SCAN+rVV10 can choose the wrong magnetic order, or give one to a crystal that really has none."], "caution": "The crystal's structure or ground state is in some doubt; see the notes after the results.", "values": {"mean_charges_e": {"Ba": 1.49, "Yb": 1.85, "In": 1.39, "S": -1.29}, "mean_basin_volumes_Å3": {"Ba": 26.2, "Yb": 15.5, "In": 14.4, "S": 30.0}}, "structure": {"cell": {"a": 12.069, "c": 13.734}, "sites": [["Ba", "18e", 0.3819, 0, 0.25], ["Yb", "6a", 0, 0, 0.25], ["In", "6b", 0, 0, 0], ["S", "36f", 0.0282, 0.1833, 0.3819]], "relaxed_in": "r²SCAN+rVV10", "starting_structure": "a guess, made by putting other elements into another crystal's structure, and relaxing or resizing it with learned potentials"}, "ground_state": {"method": "r²SCAN+rVV10", "program": "our DFT code", "energy_above_hull_meV_per_atom": 0, "magnetic_order": "ferromagnetic", "kind_of_order_is_decided_in_this_method": false}, "notes_on_the_results": {"notes": ["The remaining notes are on the crystal's structure and ground state.", "The magnetic order is undecided, since the lowest states are too close to rank with confidence.", "A distortion to a lower symmetry shifts atoms by up to 0.03 Å, which is averaged out in the structure that is given."]}, "run_times": {"this_property": ["Our DFT code, r²SCAN+rVV10 single point with Bader charges (22 atoms, 75 k-points, spin-polarised): 2.4 min on 16 vCPUs (Intel Xeon)."]}}